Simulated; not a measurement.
{"material": "YIr on GaN(000-1)", "family": "contacts to nitride semiconductors", "design": {"semiconductor": "GaN", "face": "(000-1)", "contact": "YIr"}, "name": "YIr on GaN(000-1)", "semiconductor": "GaN", "semiconductor_face": "(000-1)", "contact": "YIr", "contact_structure": "relaxed from COD 1523282", "contact_space_group": "Pm-3m", "spin": "none, so any magnetic order is left out", "terminating_element": null, "segregated_element": null, "method": "Periodic cells of alternating semiconductor and contact, each with two interfaces and its own orientation of the contact, which takes the strain. The learned potential PET-MAD chose each cell's endings and arrangement. Our DFT code then relaxed all but the semiconductor's middle in r²SCAN (PAW, 480 eV). A barrier joins r²SCAN's Fermi level to the bulk's HSE06 band edges through the electrostatic potential in that middle, with spin–orbit coupling in the valence edge. It is the named face's, and the interface energy is the mean of that face's and the opposite one's. The interface energy is against the bulk semiconductor and the strained contact, whose strain energy is the learned potential's, at the chemical potentials given, which are in the middle of any range that is left free, and against the pure element for any added atoms. That with no reservoir has each cell at the potentials that favour it least, of those that the two crystals allow. A relaxation has settled once its forces are under 0.12 eV/Å and the next step promises under 0.03 eV, or once they are under 0.35 eV/Å and two steps have gained under 0.03 eV.", "check_against_measurements": {"summary": "This method failed its comparison with measurements on such contacts. Against published electron barriers of 13 contacts on GaN and AlN, it was 1.16 eV off (root mean square), though studies of n-type and p-type layers differ by more than that among themselves. Within one study, the difference between two contacts was 1.00 eV off, which is worse than the 0.42 eV of predicting none. AlGaN₂, BN, most compounds and interface energies are unchecked. That comparison came before the search was made to favour stoichiometric faces, and a rerun of most of its cases was still worse than predicting none. The calculated gaps of GaN and AlN are 3.15 and 5.61 eV, against a measured 3.43 (Liu et al., MRS Proceedings) and 6.02 (Physical Review B 82, 075208, 2010). So these values are this method's, and aren't known to be a real contact's.", "properties": {}}, "notes": ["on this polar face the barrier is rough, as the potential's slope in the semiconductor's middle is followed in a straight line to the face", "every interface is clean and at 0 K; the search lets the outer 3 to 4 Å of each crystal mix, which for a reactive metal can take up most or all of the contact, as that may be only 11 Å thick", "the search is short and can miss the lowest arrangement, and the barriers have no image lowering or band bending", "the k-mesh is shifted to leave out the zone's centre, so states at a band's very edge aren't sampled; a negative barrier means that the Fermi level lies in the band, and its size is rough", "VASP supplied the band edges' small steps from the k-mesh to the true extrema, and the spin–orbit shift", "in choosing the cells, any more or less N than a stoichiometric face has was priced at whichever end of the semiconductor's range of chemical potentials favours it least", "the search could add or remove outer atoms, so the element that meets the contact needn't be the one that usually ends this face"], "caution": "Some of these results are doubtful; see the notes after them.", "electron_barrier_eV": 1.07, "hole_barrier_eV": 2.08, "hse06_band_gap_eV": 3.15, "interface_energy_J_per_m2": 0.89, "interface_energy_with_no_reservoir_J_per_m2": 1.34, "values_are": "means over the cells", "cells_without_a_result": 0, "barrier_standard_error_eV": 0.27, "barrier_standard_error_is": "from the 0.27 eV by which such a contact's cells usually scatter", "chemical_potentials_against_the_elements_eV": {"Ga": -0.65, "N": -0.65, "Y": -0.88, "Ir": -0.88}, "cells": [{"contact_face": "(111)", "contact_strains_percent": [0.8, 0.8], "area_angstrom2": 61.6, "formula": "Ga63Ir18N63Y22", "electron_barrier_eV": 1.07, "hole_barrier_eV": 2.08, "interface_energy_J_per_m2": 0.89, "rough_electron_barrier_at_the_opposite_face_eV": 0.42, "k_mesh": [4, 4, 1], "largest_force_eV_per_angstrom": 0.089, "relaxation_settled": true, "thickest_mixed_layer_angstrom": 2.0, "contact_atoms": 40, "contact_atoms_over_3.6_angstrom_from_the_semiconductors": 26, "structure_from_the_learned_potential": {"lattice_angstrom": [[6.377, 5.523, 0.0], [-7.971, 2.761, 0.0], [0.745, -3.853, 37.603]], "species": ["Ir", "Ir", "Ir", "Y", "Y", "Y", "Ir", "Ir", "Ir", "Ga", "Y", "Y", "Ga", "Y", "Ga", "Ga", "N", "N", "N", "N", "N", "Ga", "N", "N", "Ga", "Ga", "Ga", "Ga", "Ga", "N", "Ga", "N", "N", "N", "N", "N", "Ga", "N", "Ga", "Ga", "Ga", "Ga", "Ga", "Ga", "Ga", "Ga", "Ga", "N", "N", "N", "N", "N", "N", "N", "Ga", "Ga", "Ga", "Ga", "Ga", "Ga", "Ga", "N", "N", "N", "N", "N", "N", "N", "Ga", "Ga", "Ga", "Ga", "Ga", "Ga", "Ga", "N", "N", "N", "N", "N", "N", "N", "Ga", "Ga", "Ga", "Ga", "Ga", "Ga", "Ga", "N", "N", "N", "N", "N", "N", "N", "Ga", "Ga", "Ga", "Ga", "Ga", "Ga", "Ga", "N", "N", "N", "N", "N", "N", "N", "Ga", "Ga", "Ga", "Ga", "Ga", "Ga", "Ga", "N", "N", "N", "N", "N", "N", "N", "Ga", "Ga", "Ga", "Ga", "Ga", "Ga", "Ga", "N", "N", "N", "N", "N", "N", "N", "Y", "Y", "Y", "Y", "Ir", "Ir", "Ir", "Y", "Y", "Y", "Ir", "Ir", "Ir", "Y", "Y", "Y", "Ir", "Ir", "Ir", "Y", "Y", "Y", "Ir", "Ir", "Ir", "Y", "Y", "Y"], "cartesian_positions_angstrom": [[1.533, 4.345, -15.553], [-1.666, 8.072, -15.459], [-3.263, 3.465, -15.637], [-1.113, 5.253, -14.541], [3.637, 6.162, -14.574], [-5.912, 4.376, -14.531], [-0.657, 2.391, -13.428], [-3.779, 6.228, -13.46], [1.06, 6.829, -13.146], [1.401, 4.171, -13.101], [-1.574, 7.961, -12.657], [-3.256, 3.467, -12.841], [1.589, 2.776, -10.764], [3.14, 5.561, -11.083], [-3.249, 5.645, -10.905], [-5.004, 2.6, -10.803], [-6.358, 3.728, -10.028], [0.035, 3.74, -10.048], [-1.605, 6.413, -10.096], [-3.189, 3.633, -10.404], [3.171, 3.595, -10.014], [0.037, 5.56, -10.822], [-1.533, 0.985, -9.985], [1.477, 6.459, -9.906], [-7.951, 2.761, -9.762], [-1.309, 2.68, -10.911], [3.189, 3.69, -8.109], [-3.186, 3.668, -8.294], [1.563, 6.432, -8.031], [-0.003, 5.489, -7.409], [-1.703, 0.989, -8.022], [-7.958, 2.744, -7.612], [-1.617, 2.815, -7.491], [-3.218, 5.465, -7.503], [3.167, 5.508, -7.427], [1.594, 2.793, -7.43], [-1.597, 6.298, -8.043], [-4.719, 2.768, -7.471], [-6.256, 3.75, -8.003], [0.012, 3.681, -8.111], [-4.754, 2.764, -5.501], [-3.202, 5.499, -5.521], [-1.602, 2.787, -5.517], [-0.0, 5.516, -5.466], [0.003, -0.006, -5.514], [1.59, 2.774, -5.479], [3.188, 5.511, -5.477], [-6.375, 3.673, -4.907], [3.194, 3.672, -4.874], [-3.185, 3.682, -4.866], [-1.611, 6.444, -4.902], [-1.583, 0.929, -4.91], [-0.007, 3.677, -4.868], [1.596, 6.446, -4.876], [-6.377, 3.682, -2.917], [3.188, 3.682, -2.917], [-3.188, 3.682, -2.917], [-1.594, 6.443, -2.917], [-1.594, 0.92, -2.917], [0.0, 3.682, -2.917], [1.594, 6.443, -2.917], [-4.783, 2.761, -2.277], [-3.188, 5.522, -2.277], [-1.594, 2.761, -2.277], [0.0, 5.522, -2.277], [0.0, 0.0, -2.277], [1.594, 2.761, -2.277], [3.188, 5.522, -2.277], [-4.783, 2.761, -0.32], [-3.188, 5.522, -0.32], [-1.594, 2.761, -0.32], [0.0, 5.522, -0.32], [0.0, 0.0, -0.32], [1.594, 2.761, -0.32], [3.188, 5.522, -0.32], [-6.377, 3.682, 0.32], [3.188, 3.682, 0.32], [-3.188, 3.682, 0.32], [-1.594, 6.443, 0.32], [-1.594, 0.92, 0.32], [0.0, 3.682, 0.32], [1.594, 6.443, 0.32], [-6.377, 3.682, 2.277], [3.188, 3.682, 2.277], [-3.188, 3.682, 2.277], [-1.594, 6.443, 2.277], [-1.594, 0.92, 2.277], [0.0, 3.682, 2.277], [1.594, 6.443, 2.277], [-4.783, 2.761, 2.917], [-3.188, 5.522, 2.917], [-1.594, 2.761, 2.917], [0.0, 5.522, 2.917], [0.0, 0.0, 2.917], [1.594, 2.761, 2.917], [3.188, 5.522, 2.917], [-4.781, 2.768, 4.866], [-3.187, 5.529, 4.862], [-1.593, 2.759, 4.861], [-0.002, 5.521, 4.864], [-0.0, 0.009, 4.862], [1.594, 2.764, 4.861], [3.192, 5.521, 4.864], [-6.38, 3.688, 5.516], [3.186, 3.678, 5.519], [-3.18, 3.69, 5.508], [-1.593, 6.454, 5.506], [-1.596, 0.921, 5.522], [-0.002, 3.675, 5.516], [1.595, 6.443, 5.494], [-1.587, 6.472, 7.443], [1.595, 6.434, 7.426], [-6.385, 3.7, 7.458], [-3.158, 3.698, 7.446], [-0.014, 3.656, 7.459], [3.181, 3.675, 7.464], [-1.602, 0.924, 7.47], [-4.771, 2.772, 8.031], [-0.007, 5.511, 8.05], [-3.172, 5.546, 8.101], [0.002, 0.02, 8.134], [3.176, 5.512, 8.096], [1.59, 2.766, 8.15], [-1.606, 2.752, 8.146], [-4.713, 2.762, 9.922], [0.002, 5.441, 9.962], [-3.078, 5.606, 10.025], [-0.048, 0.068, 10.086], [3.137, 5.518, 10.031], [1.526, 2.794, 10.106], [-1.636, 2.71, 10.13], [1.55, 6.465, 10.643], [-3.2, 3.748, 10.734], [-1.499, 6.479, 10.761], [-6.301, 3.661, 10.801], [-0.058, 3.678, 10.774], [-1.67, 0.868, 10.79], [3.219, 3.683, 10.818], [0.104, 7.24, 12.194], [-4.629, 4.674, 12.236], [4.054, 5.373, 12.932], [-0.855, 3.978, 13.022], [1.167, 5.813, 14.352], [-0.484, 1.525, 14.396], [-3.334, 5.419, 14.434], [-3.194, 2.457, 15.14], [1.817, 3.217, 15.185], [-1.323, 7.089, 15.262], [3.871, 5.194, 16.076], [-0.922, 4.224, 16.117], [-5.673, 3.346, 16.303], [-3.528, 5.192, 17.2], [-0.424, 1.517, 17.157], [1.233, 6.031, 17.164], [-3.048, 2.408, 18.109], [-1.425, 7.008, 18.167], [1.745, 3.316, 18.166], [3.869, 5.162, 19.069], [-0.899, 4.23, 19.099], [-5.695, 3.313, 19.109], [-3.594, 5.152, 20.131], [-0.351, 1.475, 20.161], [1.21, 6.069, 20.161], [-3.013, 2.371, 21.052], [-1.457, 6.954, 21.065], [1.731, 3.306, 21.131]]}, "structure_relaxed_in_r2scan": {"lattice_angstrom": [[6.377, 5.523, 0.0], [-7.971, 2.761, 0.0], [0.813, -3.828, 37.603]], "species": ["Ir", "Ir", "Ir", "Y", "Y", "Y", "Ir", "Ir", "Ir", "Ga", "Y", "Y", "Ga", "Y", "Ga", "Ga", "N", "N", "N", "N", "N", "Ga", "N", "N", "Ga", "Ga", "Ga", "Ga", "Ga", "N", "Ga", "N", "N", "N", "N", "N", "Ga", "N", "Ga", "Ga", "Ga", "Ga", "Ga", "Ga", "Ga", "Ga", "Ga", "N", "N", "N", "N", "N", "N", "N", "Ga", "Ga", "Ga", "Ga", "Ga", "Ga", "Ga", "N", "N", "N", "N", "N", "N", "N", "Ga", "Ga", "Ga", "Ga", "Ga", "Ga", "Ga", "N", "N", "N", "N", "N", "N", "N", "Ga", "Ga", "Ga", "Ga", "Ga", "Ga", "Ga", "N", "N", "N", "N", "N", "N", "N", "Ga", "Ga", "Ga", "Ga", "Ga", "Ga", "Ga", "N", "N", "N", "N", "N", "N", "N", "Ga", "Ga", "Ga", "Ga", "Ga", "Ga", "Ga", "N", "N", "N", "N", "N", "N", "N", "Ga", "Ga", "Ga", "Ga", "Ga", "Ga", "Ga", "N", "N", "N", "N", "N", "N", "N", "Y", "Y", "Y", "Y", "Ir", "Ir", "Ir", "Y", "Y", "Y", "Ir", "Ir", "Ir", "Y", "Y", "Y", "Ir", "Ir", "Ir", "Y", "Y", "Y", "Ir", "Ir", "Ir", "Y", "Y", "Y"], "cartesian_positions_angstrom": [[1.543, 4.315, -15.547], [-1.66, 8.049, -15.509], [-3.259, 3.467, -15.663], [-1.117, 5.213, -14.596], [3.641, 6.11, -14.582], [-5.898, 4.37, -14.512], [-0.681, 2.253, -13.34], [-3.691, 6.134, -13.445], [1.046, 6.775, -13.087], [1.32, 4.132, -13.086], [-1.576, 7.855, -12.718], [-3.229, 3.389, -12.895], [1.576, 2.797, -10.813], [3.146, 5.548, -11.079], [-3.273, 5.6, -10.942], [-4.994, 2.594, -10.822], [-6.356, 3.736, -10.035], [0.03, 3.757, -10.043], [-1.62, 6.421, -10.11], [-3.189, 3.62, -10.383], [3.172, 3.582, -10.013], [0.044, 5.575, -10.854], [-1.554, 1.001, -9.949], [1.488, 6.456, -9.893], [-7.964, 2.782, -9.863], [-1.328, 2.697, -10.896], [3.189, 3.686, -8.122], [-3.185, 3.666, -8.305], [1.566, 6.436, -8.036], [-0.012, 5.499, -7.406], [-1.688, 0.983, -8.018], [-7.956, 2.75, -7.575], [-1.616, 2.814, -7.478], [-3.207, 5.469, -7.502], [3.169, 5.508, -7.413], [1.593, 2.791, -7.428], [-1.597, 6.321, -8.084], [-4.726, 2.779, -7.464], [-6.269, 3.749, -8.038], [0.01, 3.691, -8.124], [-4.759, 2.77, -5.51], [-3.197, 5.501, -5.535], [-1.603, 2.786, -5.522], [-0.007, 5.52, -5.478], [0.005, -0.007, -5.537], [1.588, 2.77, -5.491], [3.189, 5.511, -5.482], [-6.378, 3.674, -4.888], [3.194, 3.67, -4.865], [-3.185, 3.685, -4.858], [-1.612, 6.447, -4.884], [-1.58, 0.929, -4.893], [-0.005, 3.681, -4.858], [1.595, 6.448, -4.866], [-6.377, 3.682, -2.917], [3.188, 3.682, -2.917], [-3.188, 3.682, -2.917], [-1.594, 6.443, -2.917], [-1.594, 0.92, -2.917], [0.0, 3.682, -2.917], [1.594, 6.443, -2.917], [-4.783, 2.761, -2.277], [-3.188, 5.522, -2.277], [-1.594, 2.761, -2.277], [0.0, 5.522, -2.277], [0.0, 0.0, -2.277], [1.594, 2.761, -2.277], [3.188, 5.522, -2.277], [-4.783, 2.761, -0.32], [-3.188, 5.522, -0.32], [-1.594, 2.761, -0.32], [0.0, 5.522, -0.32], [0.0, 0.0, -0.32], [1.594, 2.761, -0.32], [3.188, 5.522, -0.32], [-6.377, 3.682, 0.32], [3.188, 3.682, 0.32], [-3.188, 3.682, 0.32], [-1.594, 6.443, 0.32], [-1.594, 0.92, 0.32], [0.0, 3.682, 0.32], [1.594, 6.443, 0.32], [-6.377, 3.682, 2.277], [3.188, 3.682, 2.277], [-3.188, 3.682, 2.277], [-1.594, 6.443, 2.277], [-1.594, 0.92, 2.277], [0.0, 3.682, 2.277], [1.594, 6.443, 2.277], [-4.783, 2.761, 2.917], [-3.188, 5.522, 2.917], [-1.594, 2.761, 2.917], [0.0, 5.522, 2.917], [0.0, 0.0, 2.917], [1.594, 2.761, 2.917], [3.188, 5.522, 2.917], [-4.782, 2.764, 4.877], [-3.19, 5.526, 4.873], [-1.595, 2.756, 4.871], [-0.003, 5.517, 4.875], [-0.003, 0.006, 4.872], [1.593, 2.761, 4.87], [3.19, 5.518, 4.874], [-6.381, 3.687, 5.509], [3.184, 3.677, 5.514], [-3.182, 3.686, 5.501], [-1.595, 6.451, 5.499], [-1.598, 0.919, 5.517], [-0.002, 3.672, 5.51], [1.594, 6.44, 5.49], [-1.591, 6.466, 7.45], [1.594, 6.428, 7.438], [-6.386, 3.696, 7.466], [-3.163, 3.694, 7.456], [-0.018, 3.65, 7.47], [3.179, 3.673, 7.475], [-1.609, 0.922, 7.483], [-4.775, 2.767, 8.017], [-0.01, 5.506, 8.035], [-3.175, 5.541, 8.089], [-0.0, 0.016, 8.114], [3.173, 5.507, 8.093], [1.589, 2.761, 8.141], [-1.61, 2.749, 8.137], [-4.718, 2.75, 9.927], [0.001, 5.442, 9.962], [-3.092, 5.59, 10.031], [-0.052, 0.063, 10.078], [3.129, 5.51, 10.058], [1.53, 2.785, 10.119], [-1.642, 2.709, 10.151], [1.537, 6.461, 10.626], [-3.213, 3.737, 10.71], [-1.507, 6.475, 10.721], [-6.298, 3.652, 10.778], [-0.056, 3.676, 10.756], [-1.67, 0.86, 10.768], [3.218, 3.666, 10.803], [0.052, 7.252, 12.216], [-4.635, 4.66, 12.276], [4.107, 5.363, 12.97], [-0.75, 3.958, 13.056], [1.218, 5.864, 14.337], [-0.328, 1.472, 14.344], [-3.265, 5.395, 14.406], [-3.081, 2.451, 15.138], [1.888, 3.267, 15.202], [-1.279, 7.073, 15.272], [3.938, 5.211, 16.101], [-0.836, 4.223, 16.145], [-5.593, 3.349, 16.248], [-3.47, 5.197, 17.188], [-0.34, 1.52, 17.131], [1.299, 6.068, 17.162], [-2.974, 2.425, 18.105], [-1.364, 7.026, 18.186], [1.819, 3.334, 18.175], [3.938, 5.177, 19.073], [-0.825, 4.247, 19.104], [-5.631, 3.338, 19.097], [-3.515, 5.172, 20.121], [-0.29, 1.486, 20.124], [1.276, 6.073, 20.166], [-2.958, 2.376, 21.028], [-1.376, 6.964, 21.088], [1.807, 3.316, 21.15]]}}], "notes_on_the_results": {"notes": ["in its cell the two crystals have mixed, so the interface isn't abrupt: the barrier there is that of the mixed layer found, and not of the contact's own crystal and face, and the interface energy includes the heat of that reaction, as far as this thin cell and short search let it go", "the search could add or remove atoms at the chemical potentials given, as if from a reservoir, and the interface energy includes what that gained; had the two crystals been their only source, with pure elements left over, the same cells would give 1.34 J/m², or less if those elements reacted in turn"]}, "run_times": ["structure search with the learned potential PET-MAD (166 atoms): 642 s on 16 vCPUs (Intel Xeon).", "r²SCAN relaxation in our DFT code (166 atoms): 297 s on 16 vCPUs (AMD EPYC).", "r²SCAN single point in our DFT code (166 atoms): 1,252 s on 16 vCPUs (AMD EPYC)."]}